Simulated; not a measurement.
{"formula": "InPS4", "space_group": "I-4", "property": "relaxed structure and ground state", "method": {"name": "PBEsol", "program": "dft", "in_general": "The crystal is relaxed with density functional theory in a plane-wave PAW code, using PBEsol, a GGA functional, with spin. DFT starts from a learned potential's guess (PET-MAD or PET-OMat) where that lies near the starting structure, and from the starting structure too where the guess goes far. A few collinear magnetic orders are tried wherever a moment survives, and the relaxation keeps the starting symmetry unless such an order lowers it. All this is at 0 K, for perfectly ordered crystals, without zero-point energy, spin–orbit coupling, a Hubbard U or long-range dispersion forces."}, "values": {"volume_Å3_per_atom": 23.88, "density_g_per_cm3": 3.18, "formation_energy_eV_per_atom": -0.384, "band_gap_eV": 2.25, "least_direct_gap_eV": 2.39, "magnetic_order": "none"}, "structure": {"cell": {"a": 5.657, "c": 8.957}, "sites": [["In", "2a", 0, 0, 0], ["P", "2c", 0, 0.5, 0.25], ["S", "8g", 0.1929, 0.2592, 0.3706]], "relaxed_in": "PBEsol", "starting_structure": "a measured one from the Crystallography Open Database", "before_relaxation": {"space_group": "I-4", "cell": {"a": 5.623, "c": 9.058}, "sites": [["In", "2a", 0, 0, 0], ["P", "2c", 0, 0.5, 0.25], ["S", "8g", 0.1943, 0.2611, 0.3698]]}}, "measured": ["Measured at an unlisted temperature: a = 5.623 Å and c = 9.058 Å (Diehl and Carpentier, Acta Crystallographica B 34, 1097, 1978; COD 2106498). The relaxed volume is 0.1% larger. In the measured cell, the relaxed fractional coordinates put every atom within 0.02 Å of its measured place."], "notes_on_the_results": {"notes": ["Relaxed InPS₄: space group I-4, 6 atoms in the primitive cell, 23.88 Å³ per atom, 3.18 g/cm³", "Neighbours: In has 4 S at 2.49 Å [InS₄ tetrahedron, angles 102 to 125°]. P has 4 S at 2.05 Å. S has 1 P at 2.05 Å and 1 In at 2.49 Å (P–S–In 105°).", "Formation energy: −0.384 eV per atom, from tetragonal In (space group I4/mmm), black P (space group Cmce; measured enthalpies start from red P or else from white P, which lies higher) and orthorhombic S₈ (space group Fddd).", "Magnetism: no moments survive from a start with parallel spins.", "Band gap (PBEsol): 2.25 eV, indirect, from the zone-boundary point k = (0.5, 0.5, 0) to Γ. The least direct gap is 2.39 eV, at the zone-boundary point k = (0.5, 0.5, 0). Here k is in the reciprocal axes of the conventional cell."]}, "run_times": {"this_calculation": ["PBEsol single point, 2 runs (6 atoms): 6 s (4×4×4 k-mesh, spin-polarised) and 6 s (300 k-points) on 4 vCPUs (AMD EPYC).", "PBEsol relaxation (6 atoms, 4×4×4 k-mesh, 7 steps): 7 s on 4 vCPUs (AMD EPYC).", "PBEsol single point with band energies, 2 runs (6 atoms, 4×4×4 k-mesh): 4 s (bands at 8 k-points) and 6 s (bands at 81 k-points) on 4 vCPUs (AMD EPYC).", "Together these used 1.9 vCPU-minutes."]}}